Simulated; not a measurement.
{"formula": "Ca2FeO3Br", "space_group": "P4/nmm", "property": "lattice thermal conductivity", "of": {"temperature_K": 300}, "method": {"name": "harmonic phonons by finite displacements in r²SCAN+U+rVV10", "program": "Our DFT code for the forces and phonopy 4.13 for the interpolation, with our own scripts for the force constants and sums", "known_error": "In our tests of r²SCAN, 11 of 136 crystals with a measured structure had an imaginary mode, and in 7 crystals whose lowest mode was at 20i to 73i cm⁻¹, VASP's lay within 9 cm⁻¹ of it."}, "notes": ["Its magnetic state has less symmetry than its space group, as has any distortion that comes with it, which can split modes, and where it makes two kinds of one named point, the softer is listed.", "The remaining notes are on the crystal's structure and ground state.", "In our tests on oxides, the gap in r²SCAN with a U missed measured ones by 0.5 eV on average, and was about as often too wide as too narrow.", "r²SCAN+U+rVV10 can choose the wrong magnetic order, or give one to a crystal that really has none."], "caution": "Some of these results are doubtful; see the notes after them.", "values": {"conductivity_W_per_m_K": null}, "structure": {"origin_choice": 2, "cell": {"a": 3.828, "c": 14.702}, "sites": [["Ca", "2c", 0.25, 0.25, 0.0873], ["Ca", "2c", 0.25, 0.25, 0.314], ["Fe", "2c", 0.25, 0.25, 0.8081], ["O", "2c", 0.25, 0.25, 0.9366], ["O", "4f", 0.75, 0.25, 0.2146], ["Br", "2c", 0.25, 0.25, 0.5926]], "relaxed_in": "r²SCAN+U+rVV10 (U = 2.5 eV on Fe)", "starting_structure": "a calculated one from the Materials Cloud three-dimensional crystals database, as copied in the data set Massive Atomic Diversity"}, "ground_state": {"method": "r²SCAN+U+rVV10", "program": "our DFT code", "energy_above_hull_meV_per_atom": 0, "magnetic_order": "antiferromagnetic"}, "notes_on_the_results": {"notes": ["No conductivity was calculated, since the Boltzmann equation needs every phonon to be real.", "There are imaginary modes at 2 of the 6 wavevectors that were calculated. The lowest calculated mode is 105i cm⁻¹ at M. It has 69% of its kinetic energy on O and 30% on Ca, and moves the atoms mostly perpendicular to c. O moves furthest. So the crystal would distort at 0 K, unless zero-point motion prevents it. Heat can make such a structure stable, which harmonic phonons can't show."]}, "run_times": {"this_property": ["Our DFT code, r²SCAN+U+rVV10 single point, 58 runs (spin-polarised): from 17 s (28 atoms, 60 k-points) to 58 s (56 atoms, 30 k-points) on 16 vCPUs (AMD EPYC), summing to 38 min.", "Our DFT code, PBEsol+U single point (28 atoms, 36 k-points, spin-polarised): 17 s on 4 vCPUs (AMD EPYC).", "Our DFT code, PBEsol+U relaxation, 2 runs (28 atoms, spin-polarised): 18 s (100 k-points, 2 steps) and 21 s (36 k-points, 7 steps) on 16 vCPUs (AMD EPYC).", "Our DFT code, PBEsol+U single point with band energies, 2 runs (28 atoms, 100 k-points, spin-polarised): 19 s (bands at 9 k-points) and 34 s (bands at 48 k-points) on 16 vCPUs (AMD EPYC).", "Our DFT code, PBEsol+U DFPT permittivity and Born charges with their ground state (28 atoms, 32 k-points, further k-points of its own for the field's response, spin-polarised): 64 s on 16 vCPUs (Intel Xeon).", "phonopy, phonon spectrum and thermal properties from given force constants (14 atoms): 3 s on 4 vCPUs (AMD EPYC).", "phonopy, phonon density of states from given force constants (14 atoms): 2 s on 4 vCPUs (AMD EPYC).", "Together these used 11 vCPU-hours."]}}